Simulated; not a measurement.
{"formula": "SiO2", "space_group": "Pm-3m", "property": "band gap", "method": {"name": "HSE06, without phonons or spin–orbit coupling, but for the values that name the coupling", "program": "dft"}, "notes": ["The remaining notes are on the crystal's structure and ground state.", "A real form can lie above another if it is made at high pressure or temperature. DFT can also misrank two forms, as r²SCAN puts rutile above anatase, and hcp Co above bcc."], "caution": "The crystal's structure or ground state is in some doubt; see the notes after the results.", "structure": {"cell": {"a": 11.909}, "sites": [["Si", "24k", 0, 0.1833, 0.3689], ["O", "12h", 0.2166, 0.5, 0], ["O", "12i", 0, 0.2965, 0.2965], ["O", "24m", 0.1109, 0.1109, 0.3396]], "relaxed_in": "r²SCAN", "starting_structure": "a measured one from the Crystallography Open Database"}, "values": {"band_gap_eV": 7.37, "gap_type": "direct", "valence_top_at": "Γ", "conduction_bottom_at": "Γ", "least_direct_gap_eV": 7.37, "band_gap_with_spin_orbit_eV": 7.37}, "measured": ["Measured on SiO2 (hexagonal, P3121): band gap 8.9 eV (direct).", "Measured on SiO2 (phase not stated): band gap 9.0 eV (300 K).", "Measured on SiO2 (amorphous, fused silica): band gap 9.0 eV (298 K).", "Measured on SiO2 (P42/mnm): optical gap 8.75 eV (single crystal, 290 K, optical absorption threshold)."], "ground_state": {"method": "r²SCAN", "program": "dft", "energy_above_hull_meV_per_atom": 25, "band_gap_eV": 6.37, "magnetic_order": "none"}, "notes_on_the_results": {"notes": ["The valence bands are as high at M, to within 0.01 eV.", "Spin–orbit coupling doesn't change the gap in r²SCAN on this structure, and so is taken not to change HSE06's.", "The remaining notes are on the crystal's structure and ground state.", "The crystal lies 25 meV per atom above another structure of this formula, a measured one (COD 9005017) in space group P3_221."], "on_the_method": {"known_error": "In our tests on 19 crystals other than halides to which it gave over 6 eV, HSE06 missed the measured gap, mostly an edge of absorption, by 0.65 eV on average, and was usually too narrow."}}, "run_times": {"this_property": ["HSE06 single point with band energies (72 atoms, 4 k-points, bands at 2 k-points): 67 s on 32 vCPUs (AMD EPYC).", "r²SCAN+SOC single point with band energies (72 atoms, 2×2×2 k-mesh, with a search for the band edges over many further k-points): 65 s on 16 vCPUs (Intel Xeon).", "Together these used 53 vCPU-minutes.", "Of these, the runs added for a study of the band edges with spin–orbit coupling (methods run: r²SCAN+SOC) used 17 vCPU-minutes.", "A calculation may also rest on runs that weren't added for it."]}}